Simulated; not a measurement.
{"material": "AlAs₀.₇₅P₀.₂₅/Zn₀.₀₆₂₅Mg₀.₉₃₇₅S₀.₅Se₀.₅ on In₀.₀₆₂₅Al₀.₉₃₇₅As(110)", "family": "junctions between semiconductors of different families", "design": {"substrate": "In0.0625Al0.9375As", "face": "110", "first": "AlAs0.75P0.25", "second": "Zn0.0625Mg0.9375S0.5Se0.5"}, "junction": "AlAs₀.₇₅P₀.₂₅/Zn₀.₀₆₂₅Mg₀.₉₃₇₅S₀.₅Se₀.₅ on In₀.₀₆₂₅Al₀.₉₃₇₅As(110)", "substrate": "In0.0625Al0.9375As", "face": "110", "method": "VASP. Each layer is strained to the substrate's lattice and relaxed in r²SCAN+rVV10. Its band edges are HSE06's, plus the shift that spin–orbit coupling gives the valence edge in r²SCAN. A superlattice of the two, relaxed in r²SCAN, lines them up. An alloy's conduction edge is the centre of its lowest unfolded valley. Its valence edge comes from the centre of its cell's three top levels, split again by the standard three-band formula, with its parents' calculated splitting under this strain and the cell's own strength of spin–orbit coupling.", "check_against_measurements": {"summary": "Against 14 measured junctions between families, the barrier for holes missed by 0.38 eV on average and by up to 0.75. Ten have germanium or its tin alloy as one side, six of them from one laboratory, and all ten steps came out too large in size. Only two join a III–V to a II–VI, and both came out about 0.2 eV too small. The other two, with silicon and copper chloride, came out 0.6 eV too small, and silicon-rich layers were left out of these rules after that was seen. Ten were measured on (001), where the offset depends on the interface's make-up, and all were calculated on (110). Barriers for electrons missed by 0.34 on average, their changes were no better than predicting none, and the gaps weren't scored.", "properties": {"barrier for holes": {"bar": "missed, with values 0.38 eV off on average against a bar of 0.34, though its error in a change is 0.17 where predicting no change has 0.49", "least_change_taken_as_resolved": "0.65 eV"}}, "failed": {"barrier for electrons": "an error in a change of 0.34 eV, against a bar of 0.17 and 0.33 for predicting no change"}}, "limits": "The atoms are at rest and the interfaces abrupt. Each layer is taken as coherent and uniform, whether or not it could be grown so. This method's gaps are mostly too small, by up to about 0.3 eV in cubic III–V compounds, 0.5 in cubic II–VI ones and 0.9 in ZnO, so it can close a narrow gap that is really open. Real interfaces between families mix and dope each other, which is left out. Against the centre of the top levels in cells of 256 atoms, in r²SCAN without spin–orbit coupling, an alloy's valence edge was mostly within 0.04 eV, but up to 0.12 too low in alloys of very unlike anions, whose highest, partly localised level lay up to 0.18 above it. The small cell also mixes the valleys, so the conduction edge can lie 0.3 eV above the cell's lowest level, and is then uncertain by about 0.1.", "definition": "A barrier is the step in energy that a carrier meets in passing from the first layer into the second, as the mean of the superlattice's two interfaces. For electrons it is the second layer's conduction edge less the first's, and for holes the first layer's valence edge less the second's.", "barriers_eV": {"HSE06": {"electrons": 0.181, "holes": 1.655}, "HSE06 with spin–orbit coupling": {"electrons": 0.181, "holes": 1.632}}, "alignment_as_calculated": "of type I, with both carriers in the first layer, though its smaller barrier is near enough to zero for the method's error to change the type", "first_layer": {"material": "AlAs0.75P0.25", "cell": "one special quasirandom structure of 32 atoms", "unstrained_a_by_Vegards_law_A": 5.615, "mean_strain_in_plane_percent": 1.37, "strain_along_growth_axis_percent": -0.79, "mean_tensile_stress_in_plane_GPa": 2.3, "mean_bond_lengths_A": {"Al–As": 2.463, "Al–P": 2.402}, "band_gap_eV": {"HSE06": 1.995, "HSE06 with spin–orbit coupling": 1.948}, "HSE06_valleys_above_conduction_edge_eV": {"X": [0.0, 0.0, 0.03], "Δ": [0.14, 0.15, 0.17], "L": [0.75, 0.75, 0.95, 0.94], "Γ": [0.87]}, "splitting_of_top_two_valence_bands_from_its_parents_under_this_strain_eV": 0.124, "small_cells_own_highest_level_above_the_valence_edge_eV": 0.001, "structure_before_relaxing": {"cell_A": [[8.05, 0.0, 0.0], [0.0, 11.384, 0.0], [0.0, 0.0, 7.876]], "symbols": ["Al", "As", "Al", "As", "Al", "As", "Al", "As", "Al", "As", "Al", "As", "Al", "P", "Al", "As", "Al", "As", "Al", "As", "Al", "P", "Al", "P", "Al", "As", "Al", "As", "Al", "P", "Al", "As"], "positions_A": [[0.0, 0.0, 0.985], [0.0, 1.423, 2.954], [2.012, 2.846, 2.954], [2.012, 4.269, 0.985], [0.0, 0.0, 4.923], [0.0, 1.423, 6.892], [2.012, 2.846, 6.892], [2.012, 4.269, 4.923], [0.0, 5.692, 0.985], [0.0, 7.115, 2.954], [2.012, 8.538, 2.954], [2.012, 9.961, 0.985], [0.0, 5.692, 4.923], [0.0, 7.115, 6.892], [2.012, 8.538, 6.892], [2.012, 9.961, 4.923], [4.025, 0.0, 0.985], [4.025, 1.423, 2.954], [6.037, 2.846, 2.954], [6.037, 4.269, 0.985], [4.025, 0.0, 4.923], [4.025, 1.423, 6.892], [6.037, 2.846, 6.892], [6.037, 4.269, 4.923], [4.025, 5.692, 0.985], [4.025, 7.115, 2.954], [6.037, 8.538, 2.954], [6.037, 9.961, 0.985], [4.025, 5.692, 4.923], [4.025, 7.115, 6.892], [6.037, 8.538, 6.892], [6.037, 9.961, 4.923]]}, "structure_after_relaxing": {"cell_A": [[8.05, 0.0, 0.0], [0.0, 11.384, 0.0], [0.0, 0.0, 7.878]], "symbols": ["Al", "As", "Al", "As", "Al", "As", "Al", "As", "Al", "As", "Al", "As", "Al", "P", "Al", "As", "Al", "As", "Al", "As", "Al", "P", "Al", "P", "Al", "As", "Al", "As", "Al", "P", "Al", "As"], "positions_A": [[-0.006, -0.011, 0.976], [-0.009, 1.444, 2.961], [2.014, 2.859, 2.957], [2.019, 4.29, 0.963], [-0.0, -0.019, 4.933], [-0.008, 1.447, 6.887], [2.056, 2.805, 6.89], [2.019, 4.292, 4.945], [-0.002, 5.709, 0.934], [-0.007, 7.109, 2.963], [2.019, 8.53, 2.961], [2.021, 9.956, 0.961], [-0.043, 5.673, 4.974], [-0.007, 7.11, 6.884], [2.013, 8.449, 6.886], [2.021, 9.957, 4.948], [4.032, 0.026, 0.936], [4.033, 1.443, 2.96], [6.035, 2.896, 2.998], [6.031, 4.288, 0.965], [4.025, 0.018, 4.972], [4.034, 1.442, 6.886], [5.995, 2.842, 6.854], [6.03, 4.288, 4.947], [4.027, 5.718, 0.94], [4.031, 7.11, 2.963], [6.031, 8.539, 2.954], [6.029, 9.957, 0.96], [4.067, 5.682, 4.968], [4.032, 7.111, 6.884], [6.037, 8.457, 6.893], [6.029, 9.957, 4.948]]}}, "second_layer": {"material": "Zn0.0625Mg0.9375S0.5Se0.5", "cell": "one special quasirandom structure of 32 atoms", "unstrained_a_by_Vegards_law_A": 5.773, "mean_strain_in_plane_percent": -1.4, "strain_along_growth_axis_percent": 1.29, "mean_tensile_stress_in_plane_GPa": -1.3, "mean_bond_lengths_A": {"Mg–S": 2.445, "Mg–Se": 2.543, "Zn–S": 2.355, "Zn–Se": 2.47}, "band_gap_eV": {"HSE06": 3.831, "HSE06 with spin–orbit coupling": 3.762}, "HSE06_valleys_above_conduction_edge_eV": {"Γ": [0.0], "X": [0.5, 0.5, 0.44], "Δ": [0.69, 0.69, 0.65], "L": [1.69, 1.7, 1.57, 1.57]}, "splitting_of_top_two_valence_bands_from_its_parents_under_this_strain_eV": 0.086, "small_cells_own_highest_level_above_the_valence_edge_eV": 0.044, "structure_before_relaxing": {"cell_A": [[8.05, 0.0, 0.0], [0.0, 11.384, 0.0], [0.0, 0.0, 8.234]], "symbols": ["Zn", "Se", "Mg", "Se", "Mg", "S", "Mg", "S", "Mg", "S", "Mg", "S", "Mg", "S", "Mg", "S", "Mg", "Se", "Mg", "Se", "Mg", "Se", "Mg", "Se", "Mg", "Se", "Mg", "Se", "Mg", "S", "Mg", "S"], "positions_A": [[0.0, 0.0, 1.029], [0.0, 1.423, 3.088], [2.012, 2.846, 3.088], [2.012, 4.269, 1.029], [0.0, 0.0, 5.146], [0.0, 1.423, 7.205], [2.012, 2.846, 7.205], [2.012, 4.269, 5.146], [0.0, 5.692, 1.029], [0.0, 7.115, 3.088], [2.012, 8.538, 3.088], [2.012, 9.961, 1.029], [0.0, 5.692, 5.146], [0.0, 7.115, 7.205], [2.012, 8.538, 7.205], [2.012, 9.961, 5.146], [4.025, 0.0, 1.029], [4.025, 1.423, 3.088], [6.037, 2.846, 3.088], [6.037, 4.269, 1.029], [4.025, 0.0, 5.146], [4.025, 1.423, 7.205], [6.037, 2.846, 7.205], [6.037, 4.269, 5.146], [4.025, 5.692, 1.029], [4.025, 7.115, 3.088], [6.037, 8.538, 3.088], [6.037, 9.961, 1.029], [4.025, 5.692, 5.146], [4.025, 7.115, 7.205], [6.037, 8.538, 7.205], [6.037, 9.961, 5.146]]}, "structure_after_relaxing": {"cell_A": [[8.05, 0.0, 0.0], [0.0, 11.384, 0.0], [0.0, 0.0, 8.27]], "symbols": ["Zn", "Se", "Mg", "Se", "Mg", "S", "Mg", "S", "Mg", "S", "Mg", "S", "Mg", "S", "Mg", "S", "Mg", "Se", "Mg", "Se", "Mg", "Se", "Mg", "Se", "Mg", "Se", "Mg", "Se", "Mg", "S", "Mg", "S"], "positions_A": [[0.072, -0.004, 0.953], [0.02, 1.311, 3.052], [2.006, 2.906, 3.158], [1.991, 4.29, 1.016], [-0.0, -0.057, 5.23], [0.033, 1.32, 7.27], [1.949, 2.846, 7.181], [1.983, 4.278, 5.189], [0.001, 5.859, 1.035], [0.034, 7.143, 3.125], [1.947, 8.65, 3.098], [1.941, 9.955, 1.008], [0.063, 5.782, 5.168], [0.013, 7.134, 7.213], [1.978, 8.575, 7.239], [1.981, 9.91, 5.192], [3.964, -0.057, 1.032], [4.002, 1.354, 3.133], [6.042, 2.845, 3.096], [6.054, 4.297, 1.011], [4.024, -0.15, 5.175], [4.008, 1.366, 7.209], [6.119, 2.769, 7.244], [6.061, 4.281, 5.194], [4.021, 5.801, 0.974], [4.01, 7.167, 3.124], [6.125, 8.576, 3.159], [6.115, 9.951, 1.005], [3.956, 5.719, 5.236], [3.983, 7.166, 7.218], [6.038, 8.485, 7.179], [6.065, 9.907, 5.197]]}}, "superlattice_before_relaxing": {"cell_A": [[8.05, 0.0, 0.0], [0.0, 11.384, 0.0], [0.0, 0.0, 32.296]], "symbols": ["Al", "As", "Al", "As", "Al", "As", "Al", "As", "Al", "As", "Al", "As", "Al", "P", "Al", "As", "Al", "As", "Al", "As", "Al", "P", "Al", "P", "Al", "As", "Al", "As", "Al", "P", "Al", "As", "Al", "As", "Al", "As", "Al", "As", "Al", "As", "Al", "As", "Al", "As", "Al", "P", "Al", "As", "Al", "As", "Al", "As", "Al", "P", "Al", "P", "Al", "As", "Al", "As", "Al", "P", "Al", "As", "Zn", "Se", "Mg", "Se", "Mg", "S", "Mg", "S", "Mg", "S", "Mg", "S", "Mg", "S", "Mg", "S", "Mg", "Se", "Mg", "Se", "Mg", "Se", "Mg", "Se", "Mg", "Se", "Mg", "Se", "Mg", "S", "Mg", "S", "Zn", "Se", "Mg", "Se", "Mg", "S", "Mg", "S", "Mg", "S", "Mg", "S", "Mg", "S", "Mg", "S", "Mg", "Se", "Mg", "Se", "Mg", "Se", "Mg", "Se", "Mg", "Se", "Mg", "Se", "Mg", "S", "Mg", "S"], "positions_A": [[8.043, 11.373, 0.976], [8.041, 1.444, 2.961], [2.014, 2.859, 2.957], [2.019, 4.29, 0.963], [8.05, 11.365, 4.933], [8.042, 1.447, 6.887], [2.056, 2.805, 6.89], [2.019, 4.292, 4.945], [8.047, 5.709, 0.934], [8.043, 7.109, 2.963], [2.019, 8.53, 2.961], [2.021, 9.956, 0.961], [8.007, 5.673, 4.974], [8.042, 7.11, 6.884], [2.013, 8.449, 6.886], [2.021, 9.957, 4.948], [4.032, 0.026, 0.936], [4.033, 1.443, 2.96], [6.035, 2.896, 2.998], [6.031, 4.288, 0.965], [4.025, 0.018, 4.972], [4.034, 1.442, 6.886], [5.995, 2.842, 6.854], [6.03, 4.288, 4.947], [4.027, 5.718, 0.94], [4.031, 7.11, 2.963], [6.031, 8.539, 2.954], [6.029, 9.957, 0.96], [4.067, 5.682, 4.968], [4.032, 7.111, 6.884], [6.037, 8.457, 6.893], [6.029, 9.957, 4.948], [8.043, 11.373, 8.854], [8.041, 1.444, 10.839], [2.014, 2.859, 10.835], [2.019, 4.29, 8.841], [8.05, 11.365, 12.812], [8.042, 1.447, 14.766], [2.056, 2.805, 14.768], [2.019, 4.292, 12.823], [8.047, 5.709, 8.812], [8.043, 7.109, 10.841], [2.019, 8.53, 10.839], [2.021, 9.956, 8.839], [8.007, 5.673, 12.853], [8.042, 7.11, 14.763], [2.013, 8.449, 14.764], [2.021, 9.957, 12.826], [4.032, 0.026, 8.814], [4.033, 1.443, 10.839], [6.035, 2.896, 10.876], [6.031, 4.288, 8.843], [4.025, 0.018, 12.85], [4.034, 1.442, 14.765], [5.995, 2.842, 14.732], [6.03, 4.288, 12.826], [4.027, 5.718, 8.819], [4.031, 7.11, 10.841], [6.031, 8.539, 10.832], [6.029, 9.957, 8.839], [4.067, 5.682, 12.846], [4.032, 7.111, 14.763], [6.037, 8.457, 14.771], [6.029, 9.957, 12.826], [0.072, 11.38, 16.71], [0.02, 1.311, 18.808], [2.006, 2.906, 18.914], [1.991, 4.29, 16.772], [8.05, 11.327, 20.986], [0.033, 1.32, 23.027], [1.949, 2.846, 22.938], [1.983, 4.278, 20.946], [0.001, 5.859, 16.791], [0.034, 7.143, 18.881], [1.947, 8.65, 18.854], [1.941, 9.955, 16.765], [0.063, 5.782, 20.924], [0.013, 7.134, 22.969], [1.978, 8.575, 22.995], [1.981, 9.91, 20.948], [3.964, 11.327, 16.788], [4.002, 1.354, 18.889], [6.042, 2.845, 18.853], [6.054, 4.297, 16.767], [4.024, 11.234, 20.931], [4.008, 1.366, 22.965], [6.119, 2.769, 23.001], [6.061, 4.281, 20.951], [4.021, 5.801, 16.73], [4.01, 7.167, 18.88], [6.125, 8.576, 18.916], [6.115, 9.951, 16.761], [3.956, 5.719, 20.993], [3.983, 7.166, 22.975], [6.038, 8.485, 22.935], [6.065, 9.907, 20.954], [0.072, 11.38, 24.979], [0.02, 1.311, 27.078], [2.006, 2.906, 27.184], [1.991, 4.29, 25.042], [8.05, 11.327, 29.255], [0.033, 1.32, 31.296], [1.949, 2.846, 31.207], [1.983, 4.278, 29.215], [0.001, 5.859, 25.061], [0.034, 7.143, 27.151], [1.947, 8.65, 27.124], [1.941, 9.955, 25.034], [0.063, 5.782, 29.194], [0.013, 7.134, 31.239], [1.978, 8.575, 31.265], [1.981, 9.91, 29.218], [3.964, 11.327, 25.058], [4.002, 1.354, 27.159], [6.042, 2.845, 27.122], [6.054, 4.297, 25.037], [4.024, 11.234, 29.201], [4.008, 1.366, 31.235], [6.119, 2.769, 31.27], [6.061, 4.281, 29.22], [4.021, 5.801, 25.0], [4.01, 7.167, 27.15], [6.125, 8.576, 27.185], [6.115, 9.951, 25.031], [3.956, 5.719, 29.262], [3.983, 7.166, 31.244], [6.038, 8.485, 31.205], [6.065, 9.907, 29.223]]}, "superlattice_after_relaxing": {"cell_A": [[8.05, 0.0, 0.0], [0.0, 11.384, 0.0], [0.0, 0.0, 32.296]], "symbols": ["Al", "As", "Al", "As", "Al", "As", "Al", "As", "Al", "As", "Al", "As", "Al", "P", "Al", "As", "Al", "As", "Al", "As", "Al", "P", "Al", "P", "Al", "As", "Al", "As", "Al", "P", "Al", "As", "Al", "As", "Al", "As", "Al", "As", "Al", "As", "Al", "As", "Al", "As", "Al", "P", "Al", "As", "Al", "As", "Al", "As", "Al", "P", "Al", "P", "Al", "As", "Al", "As", "Al", "P", "Al", "As", "Zn", "Se", "Mg", "Se", "Mg", "S", "Mg", "S", "Mg", "S", "Mg", "S", "Mg", "S", "Mg", "S", "Mg", "Se", "Mg", "Se", "Mg", "Se", "Mg", "Se", "Mg", "Se", "Mg", "Se", "Mg", "S", "Mg", "S", "Zn", "Se", "Mg", "Se", "Mg", "S", "Mg", "S", "Mg", "S", "Mg", "S", "Mg", "S", "Mg", "S", "Mg", "Se", "Mg", "Se", "Mg", "Se", "Mg", "Se", "Mg", "Se", "Mg", "Se", "Mg", "S", "Mg", "S"], "positions_A": [[8.049, 11.463, 0.99], [8.037, 1.596, 2.926], [2.01, 3.011, 2.946], [2.005, 4.397, 0.937], [8.048, 11.505, 4.909], [8.041, 1.583, 6.874], [2.054, 2.947, 6.894], [2.019, 4.432, 4.946], [8.051, 5.778, 0.995], [8.041, 7.254, 2.958], [2.01, 8.673, 2.968], [2.003, 10.071, 0.973], [8.006, 5.811, 4.972], [8.042, 7.253, 6.879], [2.01, 8.594, 6.898], [2.021, 10.098, 4.958], [4.024, 0.043, 1.065], [4.034, 1.598, 2.968], [6.036, 3.055, 3.013], [6.041, 4.405, 0.981], [4.023, 0.162, 4.974], [4.032, 1.583, 6.887], [5.994, 2.982, 6.866], [6.027, 4.431, 4.967], [4.019, 5.766, 0.984], [4.03, 7.257, 2.935], [6.037, 8.688, 2.947], [6.045, 10.073, 0.947], [4.065, 5.828, 4.955], [4.03, 7.255, 6.876], [6.036, 8.601, 6.896], [6.026, 10.097, 4.95], [8.043, 11.515, 8.85], [8.04, 1.59, 10.838], [2.014, 3.004, 10.848], [2.017, 4.431, 8.848], [8.052, 11.504, 12.806], [8.053, 1.512, 14.804], [2.055, 2.857, 14.73], [2.014, 4.43, 12.857], [8.047, 5.853, 8.806], [8.043, 7.245, 10.836], [2.021, 8.663, 10.861], [2.02, 10.094, 8.859], [8.01, 5.82, 12.855], [8.047, 7.247, 14.743], [1.995, 8.553, 14.743], [2.025, 10.108, 12.848], [4.03, 0.165, 8.808], [4.033, 1.59, 10.818], [6.034, 3.042, 10.885], [6.031, 4.432, 8.852], [4.025, 0.173, 12.825], [4.035, 1.564, 14.732], [6.005, 2.887, 14.681], [6.036, 4.426, 12.852], [4.026, 5.859, 8.809], [4.032, 7.238, 10.836], [6.029, 8.674, 10.844], [6.028, 10.096, 8.848], [4.063, 5.831, 12.859], [4.023, 7.275, 14.741], [6.048, 8.533, 14.712], [6.027, 10.11, 12.835], [0.066, 11.341, 16.659], [0.033, 1.146, 18.858], [2.004, 2.74, 18.936], [2.013, 4.171, 16.8], [8.055, 11.173, 21.025], [0.028, 1.178, 23.048], [1.938, 2.701, 22.935], [1.987, 4.134, 20.946], [0.004, 5.773, 16.77], [0.026, 7.01, 18.89], [1.935, 8.52, 18.82], [1.951, 9.842, 16.702], [0.068, 5.64, 20.927], [0.023, 6.991, 22.973], [1.997, 8.424, 22.981], [1.988, 9.761, 20.934], [3.953, 11.322, 16.64], [4.0, 1.19, 18.861], [6.052, 2.66, 18.821], [6.039, 4.182, 16.753], [4.023, 11.097, 20.923], [4.005, 1.226, 22.962], [6.118, 2.631, 22.988], [6.07, 4.124, 20.913], [4.021, 5.749, 16.719], [3.997, 7.032, 18.917], [6.11, 8.435, 18.909], [6.093, 9.867, 16.762], [3.965, 5.565, 21.011], [4.003, 7.018, 22.985], [6.051, 8.353, 22.928], [6.065, 9.767, 20.947], [0.073, 11.229, 24.998], [0.029, 1.155, 27.098], [2.0, 2.762, 27.168], [1.991, 4.147, 25.033], [8.05, 11.17, 29.277], [0.012, 1.268, 31.268], [1.942, 2.811, 31.221], [1.985, 4.153, 29.174], [0.004, 5.717, 25.066], [0.023, 7.005, 27.158], [1.932, 8.508, 27.103], [1.947, 9.806, 25.018], [0.062, 5.642, 29.198], [0.009, 6.994, 31.285], [2.01, 8.448, 31.275], [1.985, 9.754, 29.202], [3.958, 11.191, 25.062], [4.003, 1.206, 27.181], [6.053, 2.686, 27.092], [6.058, 4.154, 25.023], [4.024, 11.089, 29.237], [4.009, 1.291, 31.255], [6.104, 2.76, 31.315], [6.069, 4.142, 29.175], [4.02, 5.654, 25.006], [3.999, 7.024, 27.163], [6.111, 8.434, 27.183], [6.108, 9.808, 25.031], [3.967, 5.561, 29.268], [4.015, 6.992, 31.289], [6.038, 8.423, 31.275], [6.063, 9.755, 29.224]]}, "run_times": ["r²SCAN+rVV10 relaxation of a strained layer in VASP, 2 runs (32 atoms): 887 to 5,741 s each on 16 vCPUs (AMD EPYC).", "r²SCAN and HSE06 levels of a strained layer in VASP, 2 runs (32 atoms): 447 to 1,685 s each on 16 vCPUs (AMD EPYC).", "r²SCAN levels of a strained layer, without and with spin–orbit coupling, in VASP, 2 runs (32 atoms): 244 to 712 s each on 16 vCPUs (AMD EPYC, Intel Xeon).", "r²SCAN relaxation of the superlattice in VASP (128 atoms): 3,057 s on 60 vCPUs (AMD EPYC)."]}